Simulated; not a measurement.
{"formula": "ScMn6Sn4Ge2", "space_group": "P6/mmm", "property": "relaxed structure and formation energy", "method": {"name": "r²SCAN", "program": "dft", "known_error": "On magnetic metals in our tests, it missed measured formation enthalpies by 0.08 eV per atom and volumes by 2% on average. Its competing phases and elements may have used any of our builds. Put on one zero, their energies agreed within 0.13 meV per atom in nine of ten, but about one magnetic run in fifty ended in another state."}, "notes": ["A learned potential took the relaxation's first steps, and DFT finished it. No distortion of lower symmetry was looked for, except any that an order of spins or orbitals brings, so the crystal may be unstable against one.", "The values with spin–orbit coupling rest on a further run, with no atom moved and the spins started along c. All the others leave it out.", "The hull is built from a list of measured and predicted phases of these elements, in the same method. Most of those were relaxed by a learned potential and then loosely by DFT, which in a few left the potential's cell as it was.", "In our tests the cohesive energies of 22 transition metals missed by 0.4 eV per atom on average, and a compound carries its elements' errors in proportion.", "The states at the Fermi level are averaged over about 0.1 eV.", "A label such as Sn1 counts that element's sites, in the structure's order.", "Our list of phases has no other structure of this formula, so none was compared.", "The relaxed crystal is itself among the listed phases, one from the Materials Project.", "r²SCAN puts grey tin, the reference for Sn, about 0.1 eV per atom too far below white tin, the metal (against the real difference in Mehl et al., arXiv:2010.07168). So a metal's formation energy can be about 0.1 eV too high for each Sn atom, as our fit to measured intermetallics also finds, with a wide scatter. That changes its energy above the hull only where elemental Sn is a competing phase.", "r²SCAN can give a metal moments that are too large, or that the real one lacks, and can choose the wrong order.", "r²SCAN's large moments on Mn made several metals' volumes over 5% too large in our tests."], "caution": "Some of these results are doubtful; see the notes after them.", "values": {"formation_energy_eV_per_atom": -0.212, "energy_above_hull_meV_per_atom": 13, "cohesive_energy_eV_per_atom": 3.61, "band_gap_eV": 0.0, "states_at_fermi_level_per_eV_per_atom": 0.55, "unenhanced_sommerfeld_coefficient_mJ_per_K2_per_mol_of_atoms": 1.31, "density_g_per_cm3": 7.34, "volume_Å3_per_atom": 17.32, "magnetic_order": "antiferromagnetic", "kind_of_order_is_decided_in_this_method": true, "net_moment_μB_per_formula_unit": 0.0, "formation_energy_with_spin_orbit_eV_per_atom": -0.211, "band_gap_with_spin_orbit_eV": 0.0, "states_at_fermi_level_with_spin_orbit_per_eV_per_atom": 0.55, "dimensions_of_bonding": 3, "is_polar": false, "nearest_neighbours_Å": {"Mn–Ge": 2.54, "Mn–Sn": 2.83, "Sc–Sn": 2.88}, "neighbours": {"Sc": "2 Sn at 2.88 Å, 6 Ge at 3.16 Å and 12 Mn at 3.39 Å", "Mn": "2 Ge at 2.54 Å, 4 Mn at 2.74 Å, 4 Sn (2 at 2.83 and 2 at 2.88 Å) and 2 Sc at 3.39 Å [distorted icosahedron]", "Sn1": "6 Mn at 2.83 Å and 9 Sn (3 at 3.16 and 6 at 3.48 Å)", "Sn2": "6 Mn at 2.88 Å, 1 Sc at 2.88 Å and 7 Sn (1 at 2.92 and 6 at 3.48 Å)", "Ge": "6 Mn at 2.54 Å, 3 Sc at 3.16 Å and 3 Ge at 3.16 Å"}, "lowest_mixture_of_other_formulas": [{"formula": "Mn3Sn2", "space_group": "Pnma", "share_of_atoms": 0.427, "formation_energy_eV_per_atom": -0.062, "structure_is_from": "the Materials Project"}, {"formula": "ScMnGe", "space_group": "Pnma", "share_of_atoms": 0.231, "formation_energy_eV_per_atom": -0.687, "structure_is_by_analogy": true}, {"formula": "Mn5Ge3", "space_group": "P6_3/mcm", "share_of_atoms": 0.205, "formation_energy_eV_per_atom": -0.193, "structure_is_from": "the Materials Project"}, {"formula": "Sn", "share_of_atoms": 0.137}], "energy_above_that_mixture_meV_per_atom": 13}, "structure": {"cell": {"a": 5.474, "c": 8.677}, "sites": [["Sc", "1a", 0, 0, 0], ["Mn", "6i", 0.5, 0, 0.2296], ["Sn", "2d", "1/3", "2/3", 0.5], ["Sn", "2e", 0, 0, 0.3315], ["Ge", "2c", "1/3", "2/3", 0]], "relaxed_in": "r²SCAN", "before_relaxation": {"source": "a calculated one from the Materials Project", "space_group": "P6/mmm", "cell": {"a": 5.299, "c": 8.606}, "sites": [["Sc", "1a", 0, 0, 0], ["Mn", "6i", 0.5, 0, 0.2316], ["Sn", "2d", "1/3", "2/3", 0.5], ["Sn", "2e", 0, 0, 0.3303], ["Ge", "2c", "1/3", "2/3", 0]]}}, "notes_on_the_results": {"notes": ["The formation energy is relative to hcp Sc (ferromagnetic in r²SCAN, unlike the real metal; the moments lower that metal by about 40 meV per Sc atom), antiferromagnetic δ-Mn (lower in r²SCAN than its usual form), grey Sn and diamond Ge.", "In its magnetic order, a distortion strains the crystal by up to 0.4% and shifts atoms by up to 0.05 Å, which is averaged out in the structure that is given."]}, "run_times": {"relaxation_and_ground_state": ["The learned potential PET-OMat, first guess at the structure, which DFT may not use (13 atoms): 9 s on 4 vCPUs (Intel Xeon).", "r²SCAN single point (13 atoms, 75 k-points, spin-polarised): 39 s on 4 vCPUs (Intel Xeon 6975P-C).", "r²SCAN relaxation (13 atoms, 245 k-points, spin-polarised, 11 steps): 59 s on 4 vCPUs (AMD EPYC).", "r²SCAN relaxation, 2 runs (spin-polarised): 63 s (13 atoms, 245 k-points, 7 steps) and 68 s (26 atoms, 90 k-points, 5 steps) on 16 vCPUs (AMD EPYC).", "r²SCAN single point, 5 runs (13 atoms, spin-polarised): from 19 s (196 k-points, light settings) to 78 s (486 k-points) on 4 vCPUs, summing to 2.8 min.", "r²SCAN single point, 13 runs (spin-polarised): from 8 s (13 atoms, 196 k-points, light settings) to 1.9 min (26 atoms, 300 k-points) on 16 vCPUs (AMD EPYC), summing to 5.6 min.", "r²SCAN single point with band energies (26 atoms, 300 k-points, bands at 120 k-points, spin-polarised): 2.7 min on 16 vCPUs (AMD EPYC).", "r²SCAN single point with density of states (26 atoms, 54 k-points, 432-point k-mesh for the density of states, spin-polarised): 71 s on 16 vCPUs (AMD EPYC).", "r²SCAN+SOC single point with density of states (26 atoms, 54 k-points, 432-point k-mesh for the density of states): 2.9 min on 16 vCPUs (AMD EPYC).", "Together these used 4.2 vCPU-hours."]}}